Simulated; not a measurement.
{"formula": "BaHfSi3O9", "space_group": "P-6c2", "property": "point defect", "of": {"defect": "K on Ba's site"}, "method": {"name": "HSE06 supercell at one k-point, with the atoms held where r²SCAN left them after a search in PBEsol, and corrected for its size", "program": "VASP 6.6.1, with our DFT code for the band gap and the permittivities, and pydefect 0.10.1 for the correction", "known_error": "Only two deep acceptors' levels were checked, which were 0.06 and 0.13 eV deeper than measured; it binds localised holes less deeply than our study in r²SCAN, by up to 2 eV in the widest gaps."}, "notes": ["Charges from +1 to −1 were calculated, in a supercell of 84 atoms whose images lie 10.0 Å apart. There, at one mean-value k-point, away from Γ, VASP relaxed ten defect structures with PBEsol, and then, with r²SCAN, the best at each charge that the defect held. A relaxation stops, often at its first step in the second functional, once it is predicted to gain under 4 meV more in the first or 8 meV in the second, and that gain is counted. One that runs out of steps may have up to 50 meV left. The size correction (after Kumagai and Oba) uses a static permittivity of 8.5 to 8.9 by axis.", "Only the nearest neighbours are listed, so longer bonds may be left out.", "The remaining notes are on the crystal's structure and ground state.", "The gap in r²SCAN is typically 20 to 30% too narrow, by our tests."], "caution": "Some of these results are doubtful; see the notes after them.", "structure": {"cell": {"a": 6.772, "c": 10.021}, "sites": [["Ba", "2a", 0, 0, 0], ["Hf", "2c", "1/3", "2/3", 0], ["Si", "6k", 0.4443, 0.0529, 0.25], ["O", "6k", 0.4202, 0.2827, 0.25], ["O", "12l", 0.0869, 0.4081, 0.1165]], "relaxed_in": "r²SCAN", "starting_structure": "a calculated one from the Materials Project"}, "values": {"host_band_gap_eV": 6.48, "stable_charges": [0, -1], "further_charges_may_be_stable": true, "transition_levels": [{"charges": "0/-1", "above_valence_band_eV": null, "below_conduction_band_eV": null}]}, "ground_state": {"method": "r²SCAN", "program": "our DFT code", "energy_above_hull_meV_per_atom": 0, "magnetic_order": "none"}, "notes_on_the_results": {"notes": ["VASP then ran HSE06 on two of the defect's structures and on the perfect cell, with the atoms held. Those are the states that were stable in r²SCAN or might become so, and the hybrid hasn't tested any other charge. The valence-band top is the perfect cell's highest level, moved by r²SCAN's step from its k-point to the true top, and the gap of 6.5 eV is HSE06's by our DFT code. These values leave out spin–orbit coupling, which hardly changes the ground state's gap.", "As the Fermi level rises through the gap, the defect's charge goes from 0 to −1. (0/−1) isn't settled: at a charge of 0, the study in r²SCAN, with self-interaction taken out, traps its hole, and the hybrid binds it less than that study does, and by under 0.6 eV if at all, on a structure from that study. It isn't known whether the defect can turn positive.", "Counting from the valence-band top, the study from r²SCAN's energies, in the same gap, has (0/−1) at 1.33 eV. That study's energy at a charge of 0 isn't plain r²SCAN's, whose self-interaction tends to spread a carrier. The trapped hole's energy is taken from its orbital, as calculated in the same structure without that carrier.", "At a charge of −1, it has 6 O at 2.87 Å, where Ba had 6 O at 2.78 Å.", "With self-interaction taken out, the study in r²SCAN traps a hole 1.33 eV from the valence-band top, at a charge of 0. Methods can differ by half an eV or more on such a carrier, even on one structure.", "These further numbers aren't settled. A state at a charge of 0 isn't counted, since a carrier is bound less than in r²SCAN with its self-interaction taken out. If it is counted, then by HSE06's own states, at 0 and −1, (0/−1) lies 0.45 eV above the valence-band top.", "No starting structure put a second hole into the first one's distortion, so a state with two may lie lower than any here, which would deepen its level or add one.", "HSE06 often makes so wide a gap too narrow, by a few tenths of an eV or, in the widest, by over 2 eV, so levels may lie further from one edge or both than is given, and one just inside the true gap may be missed."]}, "run_times": {"this_property": ["Our DFT code, r²SCAN single point (28 atoms, 48 k-points): 12 s on 4 vCPUs (AMD EPYC 9R45).", "Our DFT code, HSE06 single point with band energies (28 atoms, 18 k-points, bands at 1 k-point): 69 s on 16 vCPUs (AMD EPYC).", "Our DFT code, r²SCAN single point with band energies (28 atoms, 75 k-points, bands at 4 k-points): 25 s on 4 vCPUs (AMD EPYC).", "Our DFT code, r²SCAN DFPT Γ-point phonons, permittivity and Born charges with their ground state (28 atoms, 48 k-points, further k-points of its own for the field's response): 93 s on 16 vCPUs (AMD EPYC).", "pydefect, finite-size charge corrections, 15 runs: 2 to 4 s each on 4 vCPUs (AMD EPYC), summing to 36 s.", "Its runs, timed or not, include those on the perfect crystal, and the semilocal search for the defect's structures."]}}